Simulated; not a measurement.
{"conductor": "Al3Sc (L12)", "fault": "antiphase boundary on (0 0 1), with the vector 1/2[1 -1 0]", "series": ["Planar faults in Al3Sc (L12)"], "method_of_the_energies": "Plane-wave PAW DFT in our DFT code, at 0 K, without vibrations or spin–orbit coupling. The periodic cell has 36 atoms, and two faults about 19 Å apart, which an inversion makes alike. r²SCAN relaxed its atoms (to 0.015 eV/Å, on a coarser mesh, and without the program's test for saddles) and its third vector. The energies are single points on a mesh of 728 k-points in the whole zone, in 2 layers along the normal, with a Gaussian smearing of 0.15 eV extrapolated to none, and with the search for lower electronic states on. Those in PBEsol and RPBE are on r²SCAN's structures, scaled evenly to each method's own bulk volume. The plane waves fade out smoothly around 450 eV in r²SCAN, 450 eV in PBEsol and 450 eV in RPBE. The fault's energy is the excess over the perfect crystal, on the same k-points in the plane, so that much of their error cancels.", "method_of_the_resistance": "Landauer transmission at zero bias between two semi-infinite perfect crystals, from plane-wave PAW DFT in our DFT code, in r²SCAN, PBEsol and LAK (the meta-GGA of Lebeda, Aschebrock and Kümmel), all on one structure. The junction's potential comes from a slab of 50 atoms, with about 15 Å or more of each crystal, k-points that span 38 Å or more, a Gaussian smearing of 0.1 eV and no search for lower electronic states. The program then solved that slab again with Fermi–Dirac occupations at 300 K, on k-points that it chose for an error of 2% in the resistance (400 inequivalent ones in r²SCAN, where the table of runs counts the first run's). Each crystal's potential comes from a bulk run of its own. The plane waves fade out smoothly around 330 eV in r²SCAN, 300 eV in PBEsol and 570 eV in LAK. The conductance per area, G, is averaged over the electrons' energies at 300 K, with the atoms at rest, and is summed over 1,814 inequivalent k-points in r²SCAN, which the program refined. With G₁ and G₂ the perfect crystals' ballistic conductances, the specific resistance is 1/G − (1/G₁ + 1/G₂)/2, a formula that takes the arriving electrons' directions to be randomised. 1 fΩ m² is 10⁻¹⁵ Ω m². The junction is one fault of the periodic cell, cut midway to the next on each side, and not relaxed again.", "structure_found_by": "The crystal above a plane was moved by the vector. r²SCAN relaxed that from a shaken start, in its smallest repeat. So it's the sharp fault, with no search for a wider or rebuilt one.", "tests": "For four faults in Cu, Ru and NiAl, a cell about 1.5 times as long, on finer meshes, changed the energy by under 1% and the resistance by under 3%. On 15 ordered grain boundaries in 11 conductors, 25 Å of each crystal in the slab changed the resistance by at most 0.5%. As a second code, SIESTA with TBtrans repeated 21 of our smaller general boundaries and faults in PBEsol, on the same structures and by the same formula. Of those, 9 had guests, and all were drawn at random. Our DFT code's whole resistance differed from SIESTA's by a median 0.9%, and by at most 19%.", "lab_check": "We found no usable measurement of the resistance of a boundary or fault in such a compound. On elemental metals' clean boundaries this method missed its lab check, as in earlier studies, since real polycrystals resisted up to several times as much. These energies haven't been compared with measurements.", "geometry": {"r²SCAN_lattice_constants_A": [4.087, 4.087, 4.087], "further_slide_as_it_relaxed_A": 0.0}, "energy_J_m2": {"r²SCAN": 0.372, "PBEsol": 0.34, "RPBE": 0.285}, "resistance": {"r²SCAN": {"specific_resistance_fOhm_m2": 1.72, "conductance_per_fOhm_m2": 0.291, "perfect_crystal's_ballistic_conductance_per_fOhm_m2": 0.581, "percent_of_channels_reflected": 49.9, "program's_estimate_of_the_k_sum's_error_in_the_conductance_percent": 1.2}, "PBEsol": {"specific_resistance_fOhm_m2": 1.76, "conductance_per_fOhm_m2": 0.2881, "perfect_crystal's_ballistic_conductance_per_fOhm_m2": 0.583, "percent_of_channels_reflected": 50.6, "program's_estimate_of_the_k_sum's_error_in_the_conductance_percent": 1.2}, "LAK": {"specific_resistance_fOhm_m2": 1.71, "conductance_per_fOhm_m2": 0.2916, "perfect_crystal's_ballistic_conductance_per_fOhm_m2": 0.581, "percent_of_channels_reflected": 49.8, "program's_estimate_of_the_k_sum's_error_in_the_conductance_percent": 1.2}}, "its_range_across_methods_as_percent_of_their_mean": 2.8, "resistivity_that_one_such_fault_across_a_line_every_10_nm_would_add_uOhm_cm": {"r²SCAN": 17.2, "PBEsol": 17.6, "LAK": 17.1}, "copper_by_the_same_methods": {"of": "the mean of six asymmetric high-angle grain boundaries", "specific_resistance_fOhm_m2": {"r²SCAN": 0.185, "PBEsol": 0.184, "LAK": 0.19}, "this_one's_over_that": {"r²SCAN": 9.3, "PBEsol": 9.6, "LAK": 9.0}}, "the_fault": {"about": "In r²SCAN, against the perfect crystal with as many atoms. An atom is disturbed if its dozen or so nearest neighbours lie, as a root mean square, over 0.29 Å from their places on either side, where one of the wrong element counts as missing.", "repeat's_area_A2": 16.7, "excess_volume_A3_per_A2": 0.34, "disturbed_atoms_per_nm2": 12.0, "thickness_of_their_layer_A": 0.0, "change_in_pairs_within_3.49_A_per_nm2": {"Al–Al": 0.0, "Al–Sc": 0.0, "Sc–Sc": 0.0}, "shortest_distances_A": {"Al–Al": {"here": 2.88, "in_the_bulk": 2.89}, "Al–Sc": {"here": 2.87, "in_the_bulk": 2.89}, "Sc–Sc": {"here": 4.07, "in_the_bulk": 4.09}}, "roomiest_hole's_distance_to_its_atoms_A": {"here": 2.05, "in_the_bulk": 2.04}}, "structure": {"repeat_in_the_plane_A": [[4.0866, 0.0, 0.0], [0.0, 4.0866, 0.0]], "lower_crystal": {"fills_the_heights_below_A": -1.022, "vectors_A": [[-4.0866, 0.0, 0.0], [0.0, -4.0866, 0.0], [0.0, 0.0, 4.0866]], "atoms_A": [["Sc", 0.0, 0.0, 0.0], ["Al", 0.0, -2.043, 2.043], ["Al", -2.043, 0.0, 2.043], ["Al", -2.043, -2.043, 0.0]]}, "atoms_between_A": [["Sc", 0.0, 0.0, 0.0], ["Al", 2.043, 2.043, 0.0], ["Al", 0.0, 2.043, 2.051], ["Al", 2.044, 0.0, 2.051], ["Sc", 0.001, 0.0, 4.096], ["Al", 2.044, 2.043, 4.114], ["Al", 0.002, 2.043, 6.152], ["Al", 2.045, -0.001, 6.153], ["Sc", 0.003, -0.001, 8.163], ["Al", 2.046, 2.042, 8.314], ["Al", 2.047, -0.002, 10.389], ["Al", 0.004, 2.042, 10.389], ["Al", 0.005, -0.002, 12.462], ["Sc", 2.048, 2.041, 12.613], ["Al", 2.048, -0.002, 14.624], ["Al", 0.004, 2.041, 14.624], ["Al", 0.004, -0.002, 16.661], ["Sc", 2.048, 2.042, 16.679], ["Al", 2.047, -0.001, 18.729], ["Al", 0.004, 2.042, 18.729]], "upper_crystal": {"fills_the_heights_above_A": 19.751, "vectors_A": [[-4.0866, 0.0, 0.0], [0.0, -4.0866, 0.0], [0.0, 0.0, 4.0866]], "atoms_A": [["Sc", 2.047, 2.042, 16.686], ["Al", 2.047, -0.001, 18.729], ["Al", 0.004, 2.042, 18.729], ["Al", 0.004, -0.001, 16.686]]}}, "run_times": ["r²SCAN relaxation of the bulk, in our DFT code (4 atoms): 6 s on 16 vCPUs (AMD EPYC).", "r²SCAN relaxation of the faulted cell, in our DFT code (36 atoms): 8 s on one H200.", "r²SCAN single points of the grains' perfect crystals, in our DFT code (4 atoms): 7 s on one H100.", "r²SCAN single point of the bicrystal, in our DFT code (36 atoms): 20 s on one H200.", "r²SCAN single points of the grains' perfect crystals, in our DFT code (4 atoms): 11 s on one H200.", "PBEsol relaxation of the bulk, in our DFT code (4 atoms): 6 s on 16 vCPUs (AMD EPYC).", "PBEsol single point of the bicrystal, in our DFT code (36 atoms): 20 s on one H200.", "PBEsol single points of the grains' perfect crystals, in our DFT code (4 atoms): 13 s on one H200.", "RPBE relaxation of the bulk, in our DFT code (4 atoms): 6 s on 16 vCPUs (AMD EPYC).", "RPBE single point of the bicrystal, in our DFT code (36 atoms): 17 s on one H200.", "RPBE single points of the grains' perfect crystals, in our DFT code (4 atoms): 15 s on one H200.", "r²SCAN transmission in our DFT code (50 atoms): 55 s on one H200.", "PBEsol transmission in our DFT code (50 atoms): 49 s on one H200.", "LAK transmission in our DFT code (50 atoms): 76 s on one H200."]}